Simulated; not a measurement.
{"formula": "Bi2Te2S", "space_group": "R-3m", "property": "barrier to an ion's migration", "of": {"ion": "S", "charge": -2, "mechanism": "vacancy", "path": "the easiest"}, "method": {"name": "r²SCAN+rVV10 in a supercell, on paths from nudged elastic bands in the learned potential PET-MAD", "program": "The DFT code, with UPET 0.3.1 and ASE 3.30 for the paths", "known_error": "For doubly charged ions in crystals without moments we have compared only four barriers with measurements, which plain r²SCAN missed by 0.1 to 0.3 eV, three of them too low."}, "notes": ["The barrier is the least energy, above the lowest form of one isolated vacancy, at which the hops that were found join into an endless path. The energy to make the vacancy, its binding to other defects, and zero-point motion are left out.", "The supercell has 80 atoms and repeats every 14.1 Å, with the crystal's lattice held. The vacancy is made by removing S²⁻, against a uniform background charge, so no polaron goes with it.", "The potential's own values and the size corrections come from structures that the learned potential PET-MAD relaxed and DFT didn't. The potential was trained on r²SCAN, and has no notion of charge.", "Each energy has its own size correction, for the strain between the defect and its periodic copies, which the potential finds in a cell of 320 atoms.", "The search follows a limited number of forms and hops, and can miss a lower path.", "Fixed settings of the search for hops, unless a run says otherwise: BFGS relaxes the defect's forms to 0.015 eV/Å or for 150 steps, whichever comes first. A band starts with 5 to 9 images between its ends, and has springs of 1 eV/Å² and the improved tangent. FIRE moves it to 0.3 eV/Å or for 25 steps, and then, with its top image climbing and looser limits for the others, to 0.04 eV/Å or for 80 steps. A band that passes a resting place is split there. A top image that hasn't settled is then moved on its own, by BFGS. A hop is given up if its ends relax to other places, if over 0.12 eV/Å is left on its top image, or if an atom jumps over 2.2 Å between images. In a larger cell BFGS relaxes each form and saddle to 0.01 eV/Å or for 110 steps, with a saddle kept from moving along its band. Any band still running 120 minutes into the search is stopped, and so is any relaxation at 180 minutes.", "Fixed settings of DFT's correction of a hop: it takes up to 10 quasi-Newton steps, which start from the potential's force constants and move no atom over 0.2 Å. They end once the next is predicted to change the energy by under 0.02 eV, or 0.06 after the last that is allowed, and that change is added. A saddle whose first forces reach 0.15 eV/Å (rms) is also tested by a step off it, if any step is left.", "The values leave out spin–orbit coupling.", "The remaining notes are on the crystal's structure and ground state.", "The ground state's two gaps alone don't show whether spin–orbit coupling has inverted the bands.", "Without spin–orbit coupling, the gap in r²SCAN+rVV10 of a compound of Pb, Bi or Po can be far wider than the real one, as it is in PbTe and Bi₂Te₃.", "With spin–orbit coupling a gap in r²SCAN+rVV10 is usually too narrow, unless the bands are inverted, so it needn't be nearer the real one than the gap without."], "caution": "Some of these results are doubtful; see the notes after them.", "structure": {"cell": {"a": 4.256, "c": 30.538}, "sites": [["Bi", "6c", 0, 0, 0.3901], ["Te", "6c", 0, 0, 0.2185], ["S", "3a", 0, 0, 0]], "relaxed_in": "r²SCAN+rVV10", "starting_structure": "a measured one from the Crystallography Open Database"}, "values": {"barrier_eV": 1.5, "path_crosses_the_crystal": "in the ab plane", "hops_calculated_in_DFT": [{"between": "two S sites", "length_Å": 4.26, "direction": "along a", "saddle_above_the_lowest_form_eV": 1.5}], "neighbours_of_the_moving_ion": {"at_the_limiting_saddle": "2 Bi at 2.66 Å, 4 more Bi at 3.49 to 3.52 Å and 2 Te at 3.83 Å", "nearest_other_atom_there": "S at 3.74 Å", "nearest_Bi_there_had_they_not_moved": "2.12 Å", "nearest_Bi_when_it_is_on_its_lattice_site": "6 at 3.01 Å"}, "size_correction_in_the_barrier_eV": -0.01, "by_the_learned_potential_alone": {"barrier_eV": 1.6, "energies_along_the_limiting_hop_without_size_correction_eV": [0.0, 0.23, 0.8, 1.36, 1.62, 1.37, 0.8, 0.23, 0.0], "limiting_hop_bows_by_Å": 0.0}}, "ground_state": {"method": "r²SCAN+rVV10", "program": "dft", "energy_above_hull_meV_per_atom": 0, "magnetic_order": "none"}, "notes_on_the_results": {"notes": ["On the potential's vacancy and saddle, r²SCAN+rVV10 found forces of 0.09 eV/Å (rms). Relaxing them in r²SCAN+rVV10 moved atoms by up to 0.11 Å. That took 1 step for the vacancy and 1 step for the saddle.", "No barrier is given for all three directions, since S's sites don't join up in all three directions by hops of up to 6.3 Å, the longest that the search follows.", "To the potential this lattice is squeezed, with a mean pressure of 0.7 GPa, which can shift its own values.", "In the supercell the potential has 1.62 eV for the saddle that limits its own easiest path, and on the same structures, with no atom moved, a second potential, PET-OMat, has 1.42 eV.", "The remaining notes are on the crystal's structure and ground state.", "Learned potentials relaxed some other structures of this formula and put them higher, and DFT didn't calculate them, so one may still be lower."]}, "run_times": {"this_property": ["The learned potential PET-MAD, relaxations and nudged elastic bands for a vacancy's hops (79 atoms, at least 1 path, minima and saddles relaxed again with 319 atoms): 52 s on 16 vCPUs (Intel Xeon).", "The learned potential PET-MAD, finite-difference Hessian to precondition DFT's steps, 2 runs (79 atoms): 62 to 66 s each on 4 vCPUs (AMD EPYC).", "r²SCAN+rVV10 single point, 4 runs (79 atoms, 4 k-points, charged cell): 21 to 30 s each on 16 vCPUs (AMD EPYC), summing to 1.7 min.", "Together these used 49 vCPU-minutes."]}}